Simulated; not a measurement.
{"formula": "Hf2NiAs2", "space_group": "P6_3/mmc", "property": "electric field gradients and quadrupole couplings", "method": {"name": "r²SCAN", "program": "our DFT code", "known_error": "In our tests on 74 crystals, 83 quadrupole couplings of various elements lay typically 10% from the measured ones, and within 25% four times in five, though small ones can be far off."}, "notes": ["The gradients are for atoms at rest. Vzz is the tensor's principal value of largest size. A coupling is the size of eQVzz/h, for the isotope's tabulated quadrupole moment Q (Stone, IAEA, INDC(NDS)-0833, 2021). A site's number counts its element's sites in the structure's order.", "Spin–orbit coupling is left out, which can move the gradients at and beside Hf. In our tests it moved some heavy elements' by next to nothing, and Bi's in Bi₂Se₃ by over half.", "The gradient at Ni is less sure than the known error says. In our repeats of gradients over 0.3 × 10²¹ V/m² that passed our other checks, our DFT code's and VASP's sizes differed by over a quarter at 17 of 48 sites of Ni and 12 of 44 of Ir, against 4% of all others."], "caution": "Some of these results are doubtful; see the notes after them.", "structure": {"cell": {"a": 3.889, "c": 12.98}, "sites": [["Hf", "4f", "1/3", "2/3", 0.6124], ["Ni", "2b", 0, 0, 0.25], ["As", "2a", 0, 0, 0], ["As", "2c", "1/3", "2/3", 0.25]], "relaxed_in": "r²SCAN", "starting_structure": "a calculated one from the Open Quantum Materials Database"}, "values": {"sites": {"Hf": {"Vzz_1e21_V_per_m2": -2.94, "asymmetry": 0.0, "isotope": "177Hf", "quadrupole_coupling_size_MHz": 240, "highest_NQR_line_MHz": 51.4}, "Ni": {"Vzz_1e21_V_per_m2": -1.99, "asymmetry": 0.0, "isotope": "61Ni", "quadrupole_coupling_size_MHz": 7.78, "highest_NQR_line_MHz": 3.89}, "As1": {"Vzz_1e21_V_per_m2": 3.05, "asymmetry": 0.0, "Vzz_axis": "along c", "isotope": "75As", "quadrupole_coupling_size_MHz": 22.9, "highest_NQR_line_MHz": 11.5}, "As2": {"Vzz_1e21_V_per_m2": 0.12, "asymmetry": 0.0, "Vzz_axis": "along c", "isotope": "75As", "quadrupole_coupling_size_MHz": 0.888, "highest_NQR_line_MHz": 0.444}}}, "ground_state": {"method": "r²SCAN", "program": "our DFT code", "energy_above_hull_meV_per_atom": 11, "magnetic_order": "none"}, "notes_on_the_results": {"notes": ["By Löwdin's projections, As1's p orbital along the axis of Vzz holds 1.26 electrons, and the two across it 1.31 each on average; As2's p orbital along the axis of Vzz holds 1.35 electrons, and the two across it 1.29 each on average. These counts move charge from anions to cations, so they compare only between sites with like neighbours, and to about 0.03 electron. In our tests an imbalance of under 0.2 electron followed the gradient poorly.", "At Hf and Ni, a coarser mesh of k-points may change the gradient by up to a quarter, or by 0.04 × 10²¹ V/m² where it is small."]}, "run_times": {"this_property": ["Our DFT code, r²SCAN single point with electric field gradients (10 atoms, 3,087 k-points): 22 s on 16 vCPUs (AMD EPYC).", "Our DFT code, r²SCAN single point with electric field gradients (10 atoms, 1,280 k-points): 32 s on 4 vCPUs (AMD EPYC).", "Our DFT code, r²SCAN single point (10 atoms, 676 k-points): 44 s on 4 vCPUs (AMD EPYC).", "Together these used 11 vCPU-minutes."]}}